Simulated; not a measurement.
{"material": "amorphous Ge₄₄As₂₆Se₂₀Te₁₀", "family": "selector and phase-change alloys", "design": {"base": "Ge", "second": "Te", "second_percent": 10, "third": "Se", "third_percent": 20, "fourth": "As", "fourth_percent": 26}, "nominal_atomic_percent": {"As": 26.0, "Ge": 44.0, "Se": 20.0, "Te": 10.0}, "method": "A learned potential (a NEP) cooled 6 melts of about 100 atoms (starting temperature 1200 K) at 0.7 K/ps, under 0.3 GPa, and another, PET-MAD, annealed them. r²SCAN+rVV10 then relaxed each glass's atoms and volume at 0 K. The melts were cooled under a load, which was chosen to bring six trial glasses near their measured densities. So fast a quench leaves more disorder than a real glass has, and the composition may really crystallise or unmix. The cells were relaxed in r²SCAN+rVV10 at one k-point, without spin, first by VASP and then more tightly by our DFT code, which moved a cell's atoms by up to 1.26 Å. The density, the neighbours, the spectrum and HSE06's levels are our DFT code's, of the cells as it left them. The moduli, the formation energy and any dielectric constant are VASP's, of the cells as VASP had left them. A cell counts as relaxed if no force is over 0.15 eV/Å. A learned potential proposes how the ions follow a strain or a field, and directions in which it slides are pinned. That can leave one cell's modulus a fifth too high. The moduli are Voigt's averages, an upper bound. Neighbours are counted within 0.4 Å of the sum of their covalent radii but not across four-membered rings, and their means are over the atoms. The mean bond length averages each kind of bond's median. The formation energy is from the elements' crystals and molecules, whose runs had their own cutoff and k-meshes, with no correction. The electrons' responses are plain r²SCAN's. The spectrum is our DFT code's, of independent electrons on a 2×2×2 mesh, with the empty bands raised by HSE06's shift. Tauc's line is fitted where α is 100,000 to 400,000 per cm. The index is at 1550 nm, from that spectrum alone. The index leaves out the defects' absorption, below the Tauc gap or under 0.25 eV in r²SCAN. A nearly gapless cell's index can be a fifth from the others'. In plain r²SCAN the mean gap of the cells is 0.37 eV at Γ, but 0.19 eV on the spectrum's mesh, so a gap at Γ can overstate a cell's band gap.", "check_against_measurements": {"summary": "Against measurements on chalcogenide films and glasses, this method's mean error, and its root-mean-square error in a change, were: density 3% low and 4% (32 cases, and 1 with no value); Young's modulus 14% low and 20% (32 cases); index 7% high and 11% (18 cases); dielectric constant κ 4% high and 24% (8 cases, and 2 with no value); Tauc gap 22% low and 29% (27 cases). Over amorphous materials of all sorts, they were 1% high and 2% for 50 bond lengths, and 1% high and 13% for 53 coordination numbers. Between like materials the Tauc gap did no better than predicting no change. There were too few cases to judge dielectric constant κ. No formation energy or thermal conductivity was compared. The check didn't have our DFT code's relaxation, spectra and levels, so the errors with those are untested.", "properties": {"density": {"bar": "met", "least_change_taken_as_resolved": "10%"}, "Young's modulus": {"bar": "missed, with an error in a change of 20%, against a bar of 13% and 44% for predicting no change", "least_change_taken_as_resolved": "22%"}, "refractive index": {"bar": "missed, with an error in a change of 11%, against a bar of 3.5% and 22% for predicting no change", "least_change_taken_as_resolved": "13%"}, "mean bond length": {"bar": "missed, with an error in a change of 2.7% among films, against a bar of 2% and 22% for predicting no change", "least_change_taken_as_resolved": "4%"}, "mean coordination number": {"bar": "missed, with an error in a change of 13% (15% among films), against a bar of 10% and 69% for predicting no change", "least_change_taken_as_resolved": "17%"}}, "failed": {"Tauc gap, between like materials": "an error in a change of 29%, against a bar of 9% and 24% for predicting no change"}}, "density_g_per_cm3": {"mean": 5.029, "standard_error": 0.037, "cells": 6}, "youngs_modulus_gpa": null, "refractive_index": {"mean": 4.163, "standard_error": 0.144, "cells": 6}, "tauc_gap_ev": {"mean": 0.529, "standard_error": 0.079, "cells": 6}, "mean_coordination": {"mean": 3.163, "standard_error": 0.027, "cells": 6}, "mean_bond_length_angstrom": {"mean": 2.501, "standard_error": 0.005, "cells": 6}, "formation_energy_ev_per_atom": {"mean": 0.026, "standard_error": 0.004, "cells": 6}, "reuss_lower_bound_on_youngs_modulus_gpa": null, "neighbours": {"As": {"As": {"number": 0.949, "median_distance_angstrom": 2.478}, "Ge": {"number": 2.045, "median_distance_angstrom": 2.485}, "Se": {"number": 0.115, "median_distance_angstrom": 2.42}, "Te": {"number": 0.038, "median_distance_angstrom": 2.632}}, "Ge": {"As": {"number": 1.208, "median_distance_angstrom": 2.485}, "Ge": {"number": 1.144, "median_distance_angstrom": 2.52}, "Se": {"number": 0.947, "median_distance_angstrom": 2.437}, "Te": {"number": 0.496, "median_distance_angstrom": 2.661}}, "Se": {"As": {"number": 0.15, "median_distance_angstrom": 2.42}, "Ge": {"number": 2.083, "median_distance_angstrom": 2.437}}, "Te": {"As": {"number": 0.1, "median_distance_angstrom": 2.632}, "Ge": {"number": 2.183, "median_distance_angstrom": 2.661}}}, "spectrum": {"note": "Near and below the gap it includes the defect states that so fast a quench leaves. There one cell's transition can dominate, and so coarse a mesh can exaggerate it. Points that those lowest transitions dominate are left out.", "photon_energy_ev": [1.0, 1.5, 2.0, 2.5, 3.0, 3.5], "epsilon_2": [6.583, 8.197, 10.098, 12.158, 13.526, 14.421]}, "each_cells_hse06_gap_between_levels_at_gamma_ev": [0.555, 0.638, 0.476, 0.82, 0.569, 0.43], "hse06_shift_of_the_spectrum_ev": 0.29, "each_cells_refractive_index": [3.878, 3.843, 4.164, 4.654, 3.913, 4.536], "notes_on_the_results": {"why_null": "Values of youngs_modulus_gpa and reuss_lower_bound_on_youngs_modulus_gpa that aren't known to be sound are left out.", "remarks": ["Cell 1 gave no response to a field. As VASP had left it, its ε∞ was very uneven or far too large, as a level in the gap can make it, and is left out.", "Cell 2 gave no response to a field. As VASP had left it, its gap in r²SCAN is under 0.25 eV, which is too narrow for a finite field.", "Cell 3 gave no response to a field. As VASP had left it, its gap in r²SCAN is under 0.25 eV on the spectrum's finer mesh, which is too narrow for a finite field, and its response is left out.", "Cell 4 gave no response to a field. As VASP had left it, its gap in r²SCAN is under 0.25 eV, which is too narrow for a finite field.", "HSE06's highest filled and lowest empty levels at Γ may be a defect's.", "HSE06's shift is how much further apart it puts the six levels on each side of the gap, on average, than r²SCAN does.", "Tauc's line is fitted to the cells' mean r²SCAN spectrum of independent electrons, raised by HSE06's shift, where α is 100,000 to 400,000 cm⁻¹.", "The cells that have a spectrum have a mean density of 5.029 g/cm³.", "These cells' mean spectrum absorbs at the index's wavelength (α is about 60,000 cm⁻¹), so that figure is the real part."]}, "run_times": ["melt and quench on a learned NEP in LAMMPS, and an anneal on PET-MAD-S 1.6, 6 runs (100 atoms): 1,473 to 1,589 s each on 4 vCPUs (AMD EPYC).", "r²SCAN+rVV10 relaxation in our DFT code, 6 runs (100 atoms): 62 to 274 s each on 8 vCPUs (AMD EPYC).", "r²SCAN optical spectrum and HSE06 levels in our DFT code, 6 runs (100 atoms): 157 to 441 s each on 16 vCPUs (AMD EPYC, Intel Xeon)."]}